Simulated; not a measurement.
{"reaction": "ZnH(SH) → Zn + H2S", "what": "Reductive elimination of H–SH from hydrido(sulfanyl)zinc, in the gas", "ligands": {"SH": "sulfanyl"}, "about": "Each species is calculated as one uncharged molecule in vacuum, in its lowest form found, whatever its form in a real solid, liquid or vapour. Molecules are chosen to fill series, and some have never been made.", "series": ["Reductive elimination of H–SH from MH(SH), in the gas", "Reductive elimination of H–X from ZnHX, in the gas"], "method": {"program": "Our DFT code, in Gaussian basis sets, with all electrons and scalar relativity (X2C).", "structures": "Shapes, conformers and spins were searched with the learned potential OrbMol-v2. The lowest few of each spin were then relaxed in PBE0-D3(BJ), which also gave the harmonic vibrations. That used x2c-TZVPPall on C and H, and the energies' basis on other atoms.", "energies": "Single points on those structures, each with a search for lower electronic states, in x2c-TZVPPall (quadruple zeta from K on) with added diffuse functions, and with no counterpoise correction. Open shells are unrestricted, and so is a singlet where that lowers it. Each species has the spin that is lowest in ωB97M-V, which is the main method. ωB97M(2) is a double hybrid.", "CCSD(T)": "On restricted Hartree–Fock orbitals, in x2c-TZVPPall, plus MP2's change on going to x2c-QZVPPall with added diffuse functions. Hf to Hg instead have cc-pwCVTZ-PP and cc-pwCVQZ-PP, with core potentials. The valence is correlated, with any shells just under it, and the rest is frozen. It isn't extrapolated to a complete basis.", "ωB97M-V in PySCF": "A repeat in a second code, PySCF, on the same structures, in def2-TZVPPD, which has core potentials beyond Kr and otherwise no relativity.", "thermal_terms": "An ideal gas at 1 bar, of rigid rotors with PBE0-D3(BJ)'s unscaled harmonic vibrations. The entropy of modes under about 100 cm⁻¹ is damped by Grimme's formula. Only one conformer counts, so entropies and free energies of floppy molecules are rough. All the methods share these terms, and the spin–orbit shift.", "charges_and_bond_orders": "Intrinsic charges and spin populations come from our DFT code's own form of intrinsic atomic orbitals, and bond orders are Wiberg–Mayer indices in similar orbitals.", "spin_orbit_coupling": "Only degenerate radicals' first-order lowering is counted, from their PBE0 orbitals, or for a free atom from our DFT code's built-in PBE atom."}, "check_against_measurements": "This reaction counts as unchecked, as the check had too few cases like it. On 16 measured enthalpies of reductive elimination (of H2, CH4, SiH4 or a halogen, mostly from groups 13 and 14), ωB97M-V is off by a mean of 11 kJ/mol (3.7%), and passes the marks that were set beforehand.", "check_of_the_search": "Of 139 random reactions that were searched again, with 2.5 times the effort and other random starts, 0 of 263 species and 2 of 32 saddles came out over 4 kJ/mol lower. The largest fall in a barrier was 41 kJ/mol (13%). The reaction enthalpies moved by a mean of 0.1 kJ/mol (0.04%). That leaves out 1 whose repeat hadn't ended.", "doubts": ["Some of these results are doubtful; see the notes after them."], "products_less_reactants": {"enthalpy_at_298_K_kJ_per_mol": {"ωB97M-V": 73.7, "PBE0-D3(BJ)": 77.4, "r²SCAN-D4": 93.5, "ωB97M(2)": 75.4, "CCSD(T)": 76.7, "ωB97M-V in PySCF": 73.9}, "agreement": "The 6 values agree on its sign. They span 20 kJ/mol, or 27% of ωB97M-V's.", "its_parts_kJ_per_mol": {"ωB97M-V electronic energy": 69.7, "spin–orbit shift": 0.0, "PBE0-D3(BJ) zero-point energy": 0.3, "heating to 298 K": 3.7}, "PBE0-D3(BJ)_entropy_at_298_K_J_per_mol_K": 98, "ωB97M-V_Gibbs_energy_at_1_bar_kJ_per_mol": {"298 K": 44, "500 K": 25, "700 K": 5}, "D3(BJ)_dispersion's_part_of_PBE0's_value_kJ_per_mol": 3.6}, "barrier": {"path": "One step, in the reactant's spin, in which a hydrogen moves from the centre to the ligand, which leaves. No other mechanism was searched, and one may be faster.", "search": "It's the lowest found in 16 tries with the learned potential OrbMol-v2, refined in PBE0-D3(BJ). It was followed downhill to both sides in PBE0-D3(BJ) too.", "check_against_measurements": "This reaction counts as unchecked, as the check had too few cases like it. A check on 9 measured activation energies (of β-hydride elimination from alkyls of B, Al and Ga, and of the decay of SiH4, Si2H6 and GeH4) missed its marks, as only 5 gave a saddle in PBE0. With ωB97M-V added for such saddles, 9 of the same cases give one, and ωB97M-V is off by a mean of 10 kJ/mol (6.3%), and most on Si2H6, whose saddle lies under its products. Its changes between like molecules are 83% off, and too few are clear for a verdict.", "from_the_separate_reactants_to_the_saddle_without_tunnelling": {"enthalpy_at_298_K_kJ_per_mol": {"ωB97M-V": 283.2, "PBE0-D3(BJ)": 259.3, "r²SCAN-D4": 253.6, "ωB97M(2)": 288.5, "CCSD(T)": 266.9, "ωB97M-V in PySCF": 282.8}, "agreement": "The 6 values agree on its sign. They span 35 kJ/mol, or 12% of ωB97M-V's.", "its_parts_kJ_per_mol": {"ωB97M-V electronic energy": 290.4, "spin–orbit shift": 0.0, "PBE0-D3(BJ) zero-point energy": -7.0, "heating to 298 K": -0.2}, "PBE0-D3(BJ)_entropy_at_298_K_J_per_mol_K": 10, "ωB97M-V_Gibbs_energy_at_1_bar_kJ_per_mol": {"298 K": 280, "500 K": 278, "700 K": 277}, "D3(BJ)_dispersion's_part_of_PBE0's_value_kJ_per_mol": -0.4}, "saddle_in_PBE0-D3(BJ)": {"imaginary_wavenumber_cm⁻¹": 893, "breaking": [{"bond": "Zn–H", "length_Å": 1.624, "order": 0.5}, {"bond": "Zn–S", "length_Å": 2.422, "order": 0.38}], "forming": [{"bond": "S–H", "length_Å": 2.077, "order": 0.42}], "moving_hydrogen's_intrinsic_charge_e": -0.2, "centre's_intrinsic_charge_e": 0.72, "atoms_Å": "Zn 0.000 0.000 0.000; H -0.591 0.979 -1.152; S -2.301 0.756 0.005; H -2.533 -0.283 -0.815"}}, "rates": {"method": "Transition-state theory for this one path, with no tunnelling or recrossing. It's capped where the step or its reverse would outrun the collisions of hard spheres 5 Å across. It's the forward rate alone, in the high-pressure limit, so a small molecule at a reactor's pressure can be far slower, and a surface far faster. The rates aren't checked against measurements, and an error of 10 kJ/mol changes one 8-fold at 300 °C. The methods share their entropies, whose error can be tenfold too, and isn't in the spread.", "200 °C": {"log10_of_the_rate_per_s": {"ωB97M-V": -17.8, "PBE0-D3(BJ)": -15.1, "r²SCAN-D4": -14.5, "ωB97M(2)": -18.4, "CCSD(T)": -16.0}, "spread_across_methods_in_powers_of_ten": 3.9, "in_ωB97M-V": {"set_by": "the saddle", "ΔH_kJ_per_mol": 282, "log10_of_the_prefactor_of_exp(−ΔH/RT)_per_s": 13.4}}, "300 °C": {"log10_of_the_rate_per_s": {"ωB97M-V": -12.3, "PBE0-D3(BJ)": -10.1, "r²SCAN-D4": -9.6, "ωB97M(2)": -12.7, "CCSD(T)": -10.8}, "spread_across_methods_in_powers_of_ten": 3.2, "in_ωB97M-V": {"set_by": "the saddle", "ΔH_kJ_per_mol": 282, "log10_of_the_prefactor_of_exp(−ΔH/RT)_per_s": 13.4}}, "400 °C": {"log10_of_the_rate_per_s": {"ωB97M-V": -8.4, "PBE0-D3(BJ)": -6.5, "r²SCAN-D4": -6.1, "ωB97M(2)": -8.8, "CCSD(T)": -7.1}, "spread_across_methods_in_powers_of_ten": 2.7, "in_ωB97M-V": {"set_by": "the saddle", "ΔH_kJ_per_mol": 281, "log10_of_the_prefactor_of_exp(−ΔH/RT)_per_s": 13.5}}}, "species": [{"species": "ZnH(SH)", "name": "hydrido(sulfanyl)zinc", "formula": "H2SZn", "spin": "singlet", "starts_relaxed": {"by the learned potential": 24, "by DFT, until clearly higher": 3}, "in_PBE0-D3(BJ)": {"bonds_to_the_centre": [{"ligand": "H", "count": 1, "distances_Å": {"Zn–H": 1.514}, "bond_order": 0.61, "relaxed_force_constant_N_per_m": 232, "ligand's_intrinsic_charge_e": -0.46}, {"ligand": "SH", "count": 1, "distances_Å": {"Zn–S": 2.155}, "bond_order": 0.49, "relaxed_force_constant_N_per_m": 213, "ligand's_intrinsic_charge_e": -0.64}], "angles_degrees": {"H–Zn–S": [179]}, "centre's_charge_e": {"intrinsic": 1.11, "Bader": 0.79}, "dipole_moment_D": 1.18, "highest_filled_level_eV": -7.35, "orbital_gap_eV": 6.53, "zero_point_energy_kJ_per_mol": 39.6, "entropy_at_298_K_J_per_mol_K": 268, "strongest_harmonic_infrared_bands_[cm⁻¹,km/mol]": [[404, 19], [428, 69], [456, 54], [643, 6], [1990, 130]], "atoms_Å": "Zn 0.000 0.000 0.000; H 1.349 -0.479 -0.492; S -1.904 0.711 0.715; H -2.566 -0.341 0.202"}}, {"species": "Zn", "name": "zinc atom", "formula": "Zn", "spin": "singlet", "spins_tried": ["singlet", "triplet"], "in_PBE0-D3(BJ)": {"dipole_moment_D": 0.0, "highest_filled_level_eV": -6.69, "orbital_gap_eV": 6.14, "zero_point_energy_kJ_per_mol": 0.0, "entropy_at_298_K_J_per_mol_K": 161, "atoms_Å": "Zn 0.000 0.000 0.000"}}, {"species": "H2S", "name": "hydrogen sulfide", "formula": "H2S", "smiles": "S", "spin": "singlet"}], "notes_on_the_results": {"doubts": ["In ωB97M-V, the saddle is a mixture of spins (⟨S²⟩ is 0.33, against 0.00 for a pure singlet), and its energy isn't corrected for that."]}, "run_times": ["search over shapes, conformers and spins, with the learned potential OrbMol-v2, 2 runs (3 to 4 atoms): 17 to 19 s each on 4 vCPUs (AMD EPYC, Intel Xeon).", "PBE0-D3(BJ) relaxations and vibrations, in our DFT code, 3 runs (1 to 4 atoms): 7 to 75 s each on 4 vCPUs (AMD EPYC).", "single points in four functionals, with PBE0's charges and bond orders, in our DFT code, 4 runs (1 to 4 atoms): 10 to 47 s each on 4 vCPUs (AMD EPYC).", "CCSD(T) in a triple-zeta basis, and MP2 in a quadruple-zeta one, in our DFT code, 4 runs (1 to 4 atoms): 3 to 24 s each on 4 vCPUs (AMD EPYC).", "search for the saddle point, with the learned potential OrbMol-v2 (4 atoms): 48 s on 4 vCPUs (AMD EPYC).", "PBE0-D3(BJ) saddle search and vibrations, in our DFT code (4 atoms): 143 s on 4 vCPUs (AMD EPYC)."]}